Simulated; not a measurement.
{"formula": "Mg54Ag17", "space_group": "Immm", "property": "electric field gradients and quadrupole couplings", "method": {"name": "r²SCAN", "program": "dft", "known_error": "In our tests on 74 crystals, 83 quadrupole couplings of various elements lay typically 10% from the measured ones, and within 25% four times in five, though small ones can be far off."}, "notes": ["The gradients are for atoms at rest. Vzz is the tensor's principal value of largest size. A coupling is the size of eQVzz/h, for the isotope's tabulated quadrupole moment Q (Stone, IAEA, INDC(NDS)-0833, 2021). A site's number counts its element's sites in the structure's order."], "caution": "Some of these results are doubtful; see the notes after them.", "values": {"sites": {"Mg1": {"Vzz_1e21_V_per_m2": 0.5, "asymmetry": 0.13, "Vzz_axis": "along a (towards a neighbouring Mg)", "isotope": "25Mg", "quadrupole_coupling_size_MHz": 2.43, "highest_NQR_line_MHz": 0.726}, "Mg2": {"Vzz_1e21_V_per_m2": 0.35, "asymmetry": 0.42, "Vzz_axis": "along b (towards a neighbouring Mg)", "isotope": "25Mg", "quadrupole_coupling_size_MHz": 1.67, "highest_NQR_line_MHz": 0.485}, "Mg3": {"Vzz_1e21_V_per_m2": -1.5, "asymmetry": 0.14, "Vzz_axis": "along a (towards a neighbouring Ag)", "isotope": "25Mg", "quadrupole_coupling_size_MHz": 7.21, "highest_NQR_line_MHz": 2.15}, "Mg4": {"Vzz_1e21_V_per_m2": -1.33, "asymmetry": 0.08, "Vzz_axis": "towards a neighbouring Ag", "isotope": "25Mg", "quadrupole_coupling_size_MHz": 6.4, "highest_NQR_line_MHz": 1.92}, "Mg5": {"Vzz_1e21_V_per_m2": 0.96, "asymmetry": 0.45, "Vzz_axis": "at 33° to its shortest bond (to Ag)", "isotope": "25Mg", "quadrupole_coupling_size_MHz": 4.62, "highest_NQR_line_MHz": 1.34}, "Mg6": {"Vzz_1e21_V_per_m2": -1.31, "asymmetry": 0.08, "Vzz_axis": "towards a neighbouring Ag", "isotope": "25Mg", "quadrupole_coupling_size_MHz": 6.28, "highest_NQR_line_MHz": 1.88}, "Mg7": {"Vzz_1e21_V_per_m2": -1.19, "asymmetry": 0.41, "Vzz_axis": "at 25° to its shortest bond (to Ag)", "isotope": "25Mg", "quadrupole_coupling_size_MHz": 5.74, "highest_NQR_line_MHz": 1.67}, "Mg8": {"Vzz_1e21_V_per_m2": -1.49, "asymmetry": 0.15, "Vzz_axis": "towards a neighbouring Ag", "isotope": "25Mg", "quadrupole_coupling_size_MHz": 7.19, "highest_NQR_line_MHz": 2.15}, "Mg9": {"Vzz_1e21_V_per_m2": -0.82, "asymmetry": 0.72, "Vzz_axis": "towards a neighbouring Ag", "isotope": "25Mg", "quadrupole_coupling_size_MHz": 3.93, "highest_NQR_line_MHz": 1.09}, "Mg10": {"Vzz_1e21_V_per_m2": -1.28, "asymmetry": 0.27, "Vzz_axis": "towards a neighbouring Ag", "isotope": "25Mg", "quadrupole_coupling_size_MHz": 6.15, "highest_NQR_line_MHz": 1.82}, "Mg11": {"Vzz_1e21_V_per_m2": -0.69, "asymmetry": 0.32, "Vzz_axis": "towards a neighbouring Ag", "isotope": "25Mg", "quadrupole_coupling_size_MHz": 3.34, "highest_NQR_line_MHz": 0.982}, "Mg12": {"Vzz_1e21_V_per_m2": -0.59, "asymmetry": 0.51, "Vzz_axis": "towards a neighbouring Ag", "isotope": "25Mg", "quadrupole_coupling_size_MHz": 2.86, "highest_NQR_line_MHz": 0.82}, "Ag1": {"Vzz_1e21_V_per_m2": -0.97, "asymmetry": 0.99}, "Ag2": {"Vzz_1e21_V_per_m2": -3.89, "asymmetry": 0.91}, "Ag3": {"Vzz_1e21_V_per_m2": 2.62, "asymmetry": 0.15}, "Ag4": {"Vzz_1e21_V_per_m2": -1.96, "asymmetry": 0.17}, "Ag5": {"Vzz_1e21_V_per_m2": -2.96, "asymmetry": 0.21}, "Ag6": {"Vzz_1e21_V_per_m2": -1.7, "asymmetry": 0.35}}}, "structure": {"cell": {"a": 14.087, "b": 14.11, "c": 14.56}, "sites": [["Mg", "4e", 0.3857, 0, 0], ["Mg", "4g", 0, 0.3843, 0], ["Mg", "4i", 0, 0, 0.3546], ["Mg", "8l", 0, 0.1794, 0.1038], ["Mg", "8l", 0, 0.3173, 0.4018], ["Mg", "8m", 0.111, 0, 0.1691], ["Mg", "8m", 0.398, 0, 0.3362], ["Mg", "8n", 0.175, 0.1085, 0], ["Mg", "8n", 0.3727, 0.3932, 0], ["Mg", "16o", 0.1182, 0.1813, 0.2867], ["Mg", "16o", 0.1885, 0.3099, 0.1086], ["Mg", "16o", 0.1923, 0.3866, 0.3207], ["Ag", "2a", 0, 0, 0], ["Ag", "4f", 0.1898, 0.5, 0], ["Ag", "4j", 0.5, 0, 0.1698], ["Ag", "8l", 0, 0.333, 0.2107], ["Ag", "8m", 0.2015, 0, 0.3337], ["Ag", "8n", 0.3323, 0.2071, 0]], "relaxed_in": "r²SCAN", "starting_structure": "a measured one from the Crystallography Open Database"}, "ground_state": {"method": "r²SCAN", "program": "dft", "energy_above_hull_meV_per_atom": 0, "magnetic_order": "none"}, "notes_on_the_results": {"notes": ["At Mg2, a coarser mesh of k-points changes the gradient by 8%.", "At Ag1, Ag2, Ag3, Ag4, Ag5 and Ag6, a coarser mesh of k-points may change the gradient by up to a quarter, or by 0.04 × 10²¹ V/m² where it is small.", "Where the asymmetry is near 1, Vzz's sign and axis say little."]}, "run_times": {"this_property": ["r²SCAN single point with electric field gradients, 2 runs (71 atoms): 54 s (45 k-points) and 89 s (72 k-points) on 16 vCPUs (AMD EPYC)."]}}